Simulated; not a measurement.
{"formula": "Nb2CAs", "space_group": "P6_3/mmc", "property": "the elastic constants, and the bulk, shear and Young's moduli, in a hybrid", "method": {"name": "small strains in a hybrid, starting from the crystal as relaxed in B3LYP", "program": "dft", "run_in": "B3LYP", "as_run": ["The DFT code strained the relaxed crystal in B3LYP. Its stresses are corrected for a coarse k-mesh by runs of r²SCAN. r²SCAN has next to no gap there, so a second coarse mesh checks that correction. With unscreened exchange a metal's shear constants may be further off."], "in_general": "The crystal is strained slightly along each independent direction, in the hybrid that relaxed it and its own magnetic order. Each cell's atoms are relaxed on a coarse k-mesh, and r²SCAN's change of stress on a fine one corrects for that, except in a magnetic or correlated insulator, or where a strain nearly closes r²SCAN's gap. The moduli are Hill's means at 0 K. The DFT code relaxes the crystal and each strained cell's atoms, and gives the stresses. Our own scripts combine them and fit the constants."}, "caution": "Some of these results are doubtful; see the notes after them.", "values": {"bulk_modulus_in_GPa": 206, "shear_modulus_in_GPa": 133, "Young's_modulus_in_GPa": 328}, "structure": {"cell": {"a": 3.369, "c": 11.93}, "sites": [["Nb", "4f", "1/3", "2/3", 0.5936], ["C", "2a", 0, 0, 0], ["As", "2c", "1/3", "2/3", 0.25]], "relaxed_in": "B3LYP", "starting_structure": "a calculated one from the Materials Project"}, "notes_on_the_results": {"notes": ["The DFT code strained the relaxed crystal in B3LYP. Its stresses are corrected for a coarse k-mesh by runs of r²SCAN. r²SCAN has next to no gap there, so a second coarse mesh checks that correction. With unscreened exchange a metal's shear constants may be further off.", "Elastic constants in GPa (atoms relaxed under strains of about 2%, x along a and y in the plane of a and b): C₁₁ = 351, C₁₂ = 112, C₁₃ = 139, C₃₃ = 377, C₄₄ = 162.", "A polycrystal, by Hill's mean: bulk modulus 206 GPa, shear modulus 133 GPa, Young's modulus 328 GPa, Poisson's ratio 0.23.", "With 243 k-points on the coarse mesh in place of 192, the bulk and shear moduli are 206 and 126 GPa, and single strains' stiffnesses move by up to 9%.", "Held at B3LYP's lattice and not its own, and with its atoms relaxed, r²SCAN gives a bulk modulus of 198 GPa and a shear modulus of 123 GPa."], "on_the_method": {"caveats": ["With 243 k-points on the coarse mesh in place of 192, the bulk and shear moduli are 206 and 126 GPa, and single strains' stiffnesses move by up to 9%."]}}, "run_times": {"this_calculation": ["r²SCAN relaxation in a fixed cell for the elastic constants, 5 runs (8 atoms, 2,400 k-points): from 16 s (3 steps) to 2.4 min (4 steps) on 16 vCPUs, summing to 5.5 min.", "B3LYP relaxation in a fixed cell for the elastic constants, 4 runs (8 atoms, 192 k-points): from 53 s (3 steps) to 7.3 min (4 steps) on 16 vCPUs, summing to 13 min.", "r²SCAN single point for the elastic constants, 10 runs (8 atoms): from 4 s (192 k-points) to 30 s (2,400 k-points) on 4 vCPUs, summing to 2.2 min.", "r²SCAN single point for the elastic constants, 2 runs (8 atoms, 2,400 k-points): 15 s each on 16 vCPUs (AMD EPYC).", "B3LYP single point for the elastic constants, 4 runs (8 atoms, 243 k-points): 31 to 99 s each on 16 vCPUs, summing to 4.3 min.", "Together these used 6.4 vCPU-hours."]}}